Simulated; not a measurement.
{"step": "CHNC(CH3)NCH* → CHNC(CH3)NC* + H*", "face": "RuAl(110)", "about": "Part of a network of reactions for the thermal atomic layer deposition of RuAl on itself. The slab was cut from the crystal at rev-vdW-DF2's lattice (a = 2.993 Å), and is 6.3 Å thick, with its lowest 50% of atoms held and Al and Ru outermost. In rev-vdW-DF2 its surface energy is 42% above that of the lowest face that was tried, (100), at chemical potentials midway between those of the film's equilibria with its two neighbouring solids. In rev-vdW-DF2's tests of this slab with Cl, CO and an adatom, a finer k-mesh than the energies' moved an energy of adsorption by up to 0.007 eV (0.4%), a wider cell (where the site was the same) by 0.01 eV (0.6%), and more held layers by 0.05 eV (2.7%), where the percentages are of those energies' mean size. The clean slab has no moment in rev-vdW-DF2, but r²SCAN+rVV10 has a magnetic state that is 1 meV an atom lower, which isn't used.", "method": "Plane-wave PAW DFT in our DFT code. rev-vdW-DF2 made the structures and vibrations, from starts that learned potentials proposed, and r²SCAN+rVV10, optB88-vdW and RPBE are single points on those structures. optB88-vdW is close kin to rev-vdW-DF2, so their agreement shows little, and RPBE has no dispersion, so it binds large fragments too weakly. A star marks what is adsorbed. Each fragment is alone in its cell on a clean face, where a film that grows is crowded and rough. Energies are electronic, with no zero-point energy unless they say so. The slab is Al32Ru32, with its lowest 32 atoms held, in a cell of 1.01 nm² by 25 Å, with a dipole correction. Its k-mesh is 2×2 shifted for structures and 3×3 for energies, which are extrapolated from a Gaussian smearing of 0.2 eV. Each energy had a search for lower electronic states. rev-vdW-DF2's also tested for a magnet, and the other methods have spin only where it found one. Wavenumbers are with the slab held still, so by the reduced mass the stretch of a bond to one of its atoms is too low, by up to about half where that atom is much the lighter. Reactants and products are each at their lowest found, and apart, from runs that aren't among those timed here. Atoms count as bonded within 1.22 times the sum of their covalent radii plus 0.1 Å, and hollows of different stacking aren't told apart.", "search": "The learned potential PET-MAD began 18 scans and 40 guesses with the bonds half made, and refined the lowest, which it also tried at 24 other places. Another learned potential climbed from 32 copies of the lowest tops. DFT tried 2 of the lowest paths, and a lower one may exist. Moves between sites and conformers are taken to be faster than the step. One calculator jumped between all these structures, which is the likely cause of any warning on its trajectory's energy.", "known_errors": ["Against 15 barriers of small molecules on Ru, Rh, Ir and NiAl, derived from measurements (three are those of functionals that match molecular beams, one of them RPBE), the mean absolute error was 0.41 eV (46% of the mean size) in rev-vdW-DF2, 0.50 (55%) in r²SCAN+rVV10, 0.35 (39%) in optB88-vdW and 0.16 (18%) in RPBE. On average rev-vdW-DF2 put the 7 from the gas 0.56 eV (77%) too low, the 5 splittings on the surface 0.29 eV (31%) too low and the 3 recombinations 0.28 eV (22%) too high. In rev-vdW-DF2, 29 differences between them of over 0.2 eV (0.87 on average) were 58% off, and 86% had the right sign. So rev-vdW-DF2 missed our pass mark (0.2 eV and 25%, with differences under 50% off and 85% right in sign). RPBE met it. Trends between faces are barely tested. No measured case had a halogen, a precursor or a large ligand, or was on Mo or a silicide.", "A random 162 steps were searched again on PET-MAD alone, about three times as hard and from another seed. In rev-vdW-DF2 its top was over 0.1 eV lower (about 14% of a typical barrier) in 24, and that much higher in 11. Only 10 of the lower ones were converged saddles that lead to the products, and those were at most 0.5 eV lower.", "As a test of the program alone, VASP made r²SCAN+rVV10 single points on the same structures for 1099 steps of smaller fragments without spin. Its barriers differed from our DFT code's by a mean 0.004 eV (0.6% of their mean size), and by at most 0.03."], "outcome": "The top is a saddle that was converged on DFT's forces, with a negative curvature along its mode. DFT relaxations from its two sides gave the structures before and after it. Those could stop at 0.05 eV/Å, so either may be a shelf and no true minimum.", "top_above_the_reactants_eV": {"rev-vdW-DF2": 0.33, "r²SCAN+rVV10": 0.34, "optB88-vdW": 0.33, "RPBE": 0.16, "range": "0.18 eV, 62% of their mean size (0.01 eV without RPBE)"}, "reaction_energy_eV": {"rev-vdW-DF2": -0.58, "r²SCAN+rVV10": -0.69, "optB88-vdW": -0.58, "RPBE": -0.77, "range": "0.19 eV, 29% of their mean size (0.11 eV without RPBE)", "signs": "agree"}, "rates": {"about": "By transition-state theory, at kT/h over the highest in free energy of the top and the two sides, with no tunnelling, diffusion or count of equivalent paths. Where two fragments meet, a constant is per site, and is to be multiplied by both coverages. The adsorbate's atoms vibrate harmonically on a rigid slab, with imaginary modes and those under 50 cm⁻¹ raised to that, which understates the entropy of what is loosely bound.", "°C": [200, 300, 400], "forward": {"rev-vdW-DF2_zero_point_change_to_the_top_eV": -0.11, "rev-vdW-DF2_prefactor_over_the_top_at_300_°C_per_s": "1.2e+13", "log10_rate_constant_per_s": {"rev-vdW-DF2": [10.7, 11.1, 11.5], "r²SCAN+rVV10": [10.5, 11.0, 11.4], "optB88-vdW": [10.7, 11.2, 11.5], "RPBE": [12.5, 12.6, 12.7], "range": [2.0, 1.6, 1.3], "range_without_RPBE": [0.2, 0.2, 0.1]}}, "backward": {"rev-vdW-DF2_zero_point_change_to_the_top_eV": 0.0, "rev-vdW-DF2_prefactor_over_the_top_at_300_°C_per_s": "5.6e+12", "log10_rate_constant_per_s": {"rev-vdW-DF2": [3.1, 4.8, 6.0], "r²SCAN+rVV10": [1.8, 3.7, 5.1], "optB88-vdW": [3.0, 4.7, 6.0], "RPBE": [2.9, 4.6, 5.9], "range": [1.3, 1.1, 0.9], "range_without_RPBE": [1.3, 1.1, 0.9]}}}, "in_rev-vdW-DF2": {"apart": {"CHNC(CH3)NCH*": "C to 2 Ru (×2); N to 1 Al and 1 Ru (×2)", "CHNC(CH3)NC*": "C to 1 Al and 2 Ru; N to 1 Al; C to 2 Ru", "H*": "H to 2 Ru"}, "along_the_path": {"before": {"eV_against_the_top_on_the_structures_mesh": 0.0, "parting_C1–H2_Å": 1.25, "bonded": "C to 1 Al and 2 Ru; H to 1 Ru; N to 1 Al and 1 Ru; C to 2 Ru"}, "top": {"eV_against_the_top_on_the_structures_mesh": 0.0, "parting_C1–H2_Å": 1.32, "bonded": "C to 1 Al and 2 Ru; H to 1 Ru; N to 1 Al and 1 Ru; C to 2 Ru"}, "after": {"eV_against_the_top_on_the_structures_mesh": -0.88, "parting_C1–H2_Å": 2.96, "bonded": "C to 1 Al and 2 Ru; H to 2 Ru; N to 1 Al; C to 2 Ru"}}, "at_the_top": {"bonds_to_the_slab_Å": {"C1–Ru(s)": [2.01, 2.05], "C1–Al(s)": [2.36], "H2–Ru(s)": [1.76], "N9–Al(s)": [1.93], "N9–Ru(s)": [2.45], "C10–Ru(s)": [2.06, 2.09]}, "own_bonds_Å": {"C1–H2": 1.32, "C1–N3": 1.34, "N3–C4": 1.32, "C4–C5": 1.49, "C4–N9": 1.37, "N9–C10": 1.4}, "bader_charge_e": -1.33, "bader_charges_e": {"C1": 0.02, "N3": -1.16, "C4": 1.0, "C5": 0.03, "N9": -1.37, "C10": 0.02}, "work_function_eV": {"clean": 4.91, "with_it": 4.37}, "d_band_centre_of_the_bonded_atoms_when_clean_eV": -0.83, "largest_move_of_a_slab_atom_Å": 0.16, "wavenumbers_cm-1": "124i 69 130 136 198 235 261 309 389 446 493 506 570 600 637 732 806 901 980 1011 1131 1187 1233 1273 1358 1418 1424 1479 1686 2940 2966 2989 3061", "structure_Å": "C1 0.00 0.00 1.46; H2 1.23 0.40 1.74; N3 -0.66 0.08 2.62; C4 -1.78 0.77 2.76; C5 -2.50 0.84 4.07; H6 -2.01 0.19 4.80; H7 -3.55 0.52 3.94; H8 -2.51 1.87 4.45; N9 -2.24 1.41 1.64; C10 -3.20 2.40 1.50; H11 -3.71 2.76 2.41; Al(s) -1.41 1.10 -0.08; Ru(s) -0.53 -1.37 0.09; Ru(s) 1.14 1.02 0.10; Ru(s) -4.10 1.16 0.07; Ru(s) -2.40 3.62 0.05"}}, "run_times": ["a search for a fragment's poses with the learned potential PET-MAD (75 atoms): 561 s on 16 vCPUs (AMD EPYC).", "a search for a step's saddles with the learned potential PET-MAD (75 atoms): 866 s on 16 vCPUs (Intel Xeon).", "rev-vdW-DF2 search for a saddle and its ends in our DFT code, with the learned potential PET-MAD choosing the steps (75 atoms): 485 s on 16 vCPUs (AMD EPYC).", "rev-vdW-DF2 relaxation of a slab in our DFT code (64 atoms): 22 s on 16 vCPUs (AMD EPYC).", "rev-vdW-DF2 single point on a slab in our DFT code, with a search for lower electronic states, 3 runs (64 to 75 atoms): 15 to 644 s each on 16 vCPUs (AMD EPYC, Intel Xeon).", "r²SCAN+rVV10 single point on a slab in our DFT code, with a search for lower electronic states, 2 runs (64 to 75 atoms): 193 to 202 s each on 16 vCPUs (Intel Xeon).", "optB88-vdW single point on a slab in our DFT code, with a search for lower electronic states, 2 runs (64 to 75 atoms): 29 to 35 s each on 16 vCPUs (AMD EPYC).", "RPBE single point on a slab in our DFT code, with a search for lower electronic states, 2 runs (64 to 75 atoms): 24 to 41 s each on 16 vCPUs (AMD EPYC, Intel Xeon).", "searches for saddles and their ends with a learned potential, and not DFT (75 atoms): 26 s on one shared H100.", "rev-vdW-DF2 force constants of an adsorbate by finite differences in our DFT code, 2 runs (75 atoms): 313 to 1,266 s each on 16 vCPUs (AMD EPYC, Intel Xeon)."]}